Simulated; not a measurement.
{"material": "amorphous SiO₂/largely crystalline HfO₂ with an oxide layer of 50% Ge and 50% Sr", "family": "dipole layers between amorphous silica and largely crystalline hafnia", "design": {"dopant": "Ge", "codopant": "Sr", "share": 50}, "added_cations_1e14_per_cm2": {"Ge": 3.63, "Sr": 3.63}, "method": "Learned potentials made this structure. NEP89 quenched the two films, and PET-MAD relaxed them, and then, with every mass set to 25 u, melted the middle of the stack at 5000 K, held it at 3200 K for 4.5 ps, cooled it to 1400 K in 9 ps and then to 100 K, and relaxed it. r²SCAN at 500 eV (PAW, Γ point, dipole correction) then relaxed it for up to 12 steps, towards 0.12 eV/Å. Atoms tagged 0 stayed where the potentials put them, and those tagged 2 moved as one body. The undoped stacks' and crystalline oxides' values were calculated beforehand in the DFT code, with the same PAW files. A threshold shift is the vacuum step of a blank, which is the same stack with a layer of HfO₂, less this stack's.", "check_against_measurements": "This method missed its check: for six elements, differences between mean shifts were 0.32 V off, where 0.25 was allowed and predicting no change gives 0.44. That supports a large change's direction, and not its size. The other quantities are unchecked. No measured shift was compared for Ge. Measured with Sr alone, in other stacks: the most negative of five caps of unknown dose (Kirsch et al., Applied Physics Letters, 2008), whose shifts were 0.25 to 0.6 V in size (Sivasubramani et al., VLSI Symposium 2007).", "limits": "There is no silicon channel, gate metal or fixed charge, and the layer was put at the interface by hand. The potentials have no explicit long-range electrostatics. PET-MAD's energies favour large dipoles more than r²SCAN's do, so it probably exaggerates differences between layers. The slab's free faces can set its gap. The melt's height is fixed by an assumed volume for each oxide, which the added thickness mostly repeats.", "note": "This is one small glass. Its step scatters from glass to glass by 0.6 to 1.2 V, depending on the layer, so only the mean of many is a prediction. A state's shares are as the DFT code divides it among the atoms, and another division would give other shares.", "zero_of_the_shifts": "The blank only adds HfO₂ to HfO₂, which should shift nothing, yet its vacuum step lies 0.26 ± 0.05 V from that of the stack with no layer, for an unknown cause. So the zero of these shifts is unsure by about that much, and those from the blank were mostly more negative than the measured ones.", "threshold_shift_of_all_cells_V": {"mean": -0.64, "standard_error": 0.074, "cells": 128, "mean_from_the_stack_with_no_layer": -0.375}, "r2SCAN": {"vacuum_step_hafnia_less_silica_eV": -0.607, "slab_gap_eV": 4.124, "highest_filled_state_shares": {"O": 0.96, "Si": 0.0, "Hf": 0.04, "Sr": 0.0, "Ge": 0.0}, "lowest_empty_state_shares": {"O": 0.6, "Si": 0.02, "Hf": 0.19, "Sr": 0.04, "Ge": 0.15}, "threshold_shift_V": -0.776, "largest_force_left_eV_per_angstrom": 0.439, "dopants": {"Ge": {"effective_coordination_number": 3.98, "oxygen_bond_angstrom": 1.761, "share_of_its_oxygens_on_Si": 0.19, "share_of_its_oxygens_on_Hf": 0.75}, "Sr": {"effective_coordination_number": 5.67, "oxygen_bond_angstrom": 2.526, "share_of_its_oxygens_on_Si": 0.3, "share_of_its_oxygens_on_Hf": 0.75}}, "Si_O_Si_bridges": 44, "oxygens_on_one_Si": 8, "O_O_bonds": 0}, "structure_from_the_learned_potentials": {"cell_angstrom": [10.5, 10.5, 29.0], "elements": "O O O O O O O O Si O Si O O O Si O Si O O Si O Si O O Si Si Si O O O Si O O O Si O Si O O O Si O O O O O O O O Si Si Si Si O Si O O O O Si O O Si O Si O Si O O O Si Si Hf O O Hf Hf O O O O Hf O O O O O Hf O Hf O O O O Hf O O Hf O Hf O Hf O O O O O O Hf O O O O Hf Hf Hf O Hf O O Hf O O O Hf O Hf O O O Hf Hf O O Hf O Hf O O O Hf O Hf O Sr Sr Ge O O O Sr O O Ge Sr O Ge O O O Ge O O O", "tags": "00101010110110110010100000011110010101010110100010100010111100111010101121212222121221211112112121121212221122221211212211212212212211211112121111111111111111111111", "positions_angstrom": [[5.346, 7.885, 5.564], [6.791, 5.822, 5.965], [8.612, 10.193, 10.332], [0.037, 2.566, 6.78], [5.934, 6.421, 11.788], [3.437, 4.273, 8.199], [8.25, 5.521, 12.351], [1.665, 0.792, 5.812], [2.507, 4.462, 15.114], [7.117, 1.919, 10.188], [1.586, 2.216, 6.574], [7.274, 5.047, 9.954], [10.023, 8.118, 11.042], [2.336, 8.826, 7.31], [8.294, 1.046, 9.487], [1.613, 3.274, 9.938], [7.77, 0.373, 6.413], [4.191, 5.452, 5.941], [6.267, 3.742, 11.978], [1.474, 7.513, 7.787], [3.405, 0.058, 10.949], [8.383, 5.905, 6.234], [7.542, 0.557, 8.008], [5.347, 9.317, 7.761], [9.937, 8.491, 6.024], [5.214, 8.133, 8.875], [2.143, 9.734, 5.949], [1.023, 5.602, 18.283], [3.543, 3.198, 15.218], [2.11, 4.678, 13.546], [9.047, 9.304, 11.631], [5.153, 6.782, 7.96], [8.458, 3.424, 8.1], [5.474, 1.353, 12.117], [2.932, 2.97, 9.014], [3.881, 8.258, 9.761], [5.375, 6.476, 6.363], [4.902, 8.742, 12.095], [8.534, 5.994, 7.859], [2.14, 8.371, 11.679], [9.028, 3.075, 6.602], [8.036, 1.828, 12.743], [9.879, 4.631, 9.815], [8.937, 9.77, 6.114], [0.992, 6.036, 11.639], [9.098, 7.178, 5.488], [3.725, 9.862, 5.508], [1.899, 6.135, 7.007], [9.716, 1.944, 9.871], [8.52, 4.809, 8.97], [3.55, 8.977, 11.168], [2.922, 4.879, 6.768], [5.168, 9.394, 6.132], [10.449, 7.977, 7.479], [6.243, 7.99, 11.502], [0.84, 8.941, 5.245], [6.443, 8.192, 9.909], [9.748, 9.929, 12.912], [7.572, 8.63, 12.179], [0.061, 3.265, 10.385], [6.382, 10.398, 5.699], [2.355, 1.893, 7.961], [0.992, 7.461, 10.901], [4.057, 2.4, 10.026], [6.891, 2.214, 11.768], [8.192, 1.866, 5.905], [3.952, 1.508, 11.375], [2.261, 3.598, 5.976], [1.466, 7.249, 9.378], [8.988, 4.465, 5.75], [0.713, 4.945, 12.776], [6.916, 5.155, 11.525], [3.851, 2.257, 23.33], [3.194, 2.094, 12.646], [2.562, 4.01, 23.7], [7.794, 9.133, 19.446], [1.185, 4.009, 22.23], [0.063, 9.259, 21.933], [7.843, 5.752, 21.739], [7.837, 9.254, 21.739], [5.511, 7.594, 15.877], [3.848, 9.257, 23.33], [6.971, 2.178, 17.728], [5.316, 5.758, 21.932], [5.002, 7.507, 23.751], [1.27, 0.374, 15.511], [2.589, 9.257, 21.747], [3.222, 8.904, 19.589], [9.16, 3.075, 16.07], [10.344, 4.114, 17.427], [2.262, 10.106, 18.097], [7.807, 7.506, 23.691], [6.602, 7.618, 20.106], [3.754, 0.404, 20.22], [1.184, 7.51, 22.232], [9.278, 6.047, 17.248], [2.556, 0.507, 23.701], [0.286, 0.356, 18.226], [4.106, 2.004, 18.267], [3.853, 5.757, 23.328], [3.14, 7.364, 17.885], [6.436, 4.009, 22.225], [4.476, 0.354, 15.0], [10.248, 7.51, 23.755], [5.004, 4.008, 23.752], [2.559, 7.51, 23.703], [8.353, 0.512, 15.594], [1.492, 7.664, 19.927], [9.096, 9.257, 23.322], [2.593, 5.761, 21.746], [0.066, 2.259, 21.934], [5.312, 9.259, 21.935], [4.114, 7.19, 20.14], [9.098, 2.258, 23.323], [2.42, 2.117, 19.59], [2.925, 10.272, 16.215], [4.999, 0.508, 23.754], [4.666, 2.045, 14.113], [7.806, 0.51, 23.687], [10.246, 0.508, 23.751], [7.429, 6.808, 16.602], [6.512, 0.576, 19.95], [7.809, 4.011, 23.7], [0.061, 8.977, 17.321], [6.429, 0.509, 22.222], [7.84, 2.266, 21.739], [2.558, 5.796, 19.585], [0.068, 5.76, 21.939], [10.25, 4.007, 23.753], [6.553, 3.94, 20.101], [1.183, 0.509, 22.23], [9.098, 5.756, 23.325], [1.205, 4.147, 15.935], [1.036, 2.233, 17.998], [6.432, 7.509, 22.221], [2.788, 8.453, 15.448], [10.438, 7.349, 18.401], [3.482, 5.642, 15.69], [8.953, 0.489, 19.079], [2.591, 2.255, 21.748], [5.722, 5.824, 19.685], [5.313, 2.259, 21.934], [7.876, 2.383, 19.569], [9.307, 7.98, 19.799], [10.085, 1.664, 13.979], [0.195, 8.693, 14.842], [7.745, 2.035, 16.13], [10.246, 5.555, 13.952], [1.748, 3.937, 20.142], [9.313, 3.491, 19.015], [5.188, 3.84, 17.006], [6.405, 5.732, 17.86], [4.126, 4.788, 18.989], [8.508, 5.918, 14.044], [6.753, 9.509, 14.656], [4.826, 9.641, 18.152], [3.838, 7.271, 16.293], [6.332, 2.486, 15.122], [8.433, 7.567, 14.731], [7.686, 8.537, 17.562], [4.998, 0.656, 18.994], [0.144, 3.55, 12.047], [1.096, 0.634, 20.079], [7.401, 5.234, 15.164]]}, "structure_after_r2SCAN": {"cell_angstrom": [10.5, 10.5, 29.0], "elements": "O O O O O O O O Si O Si O O O Si O Si O O Si O Si O O Si Si Si O O O Si O O O Si O Si O O O Si O O O O O O O O Si Si Si Si O Si O O O O Si O O Si O Si O Si O O O Si Si Hf O O Hf Hf O O O O Hf O O O O O Hf O Hf O O O O Hf O O Hf O Hf O Hf O O O O O O Hf O O O O Hf Hf Hf O Hf O O Hf O O O Hf O Hf O O O Hf Hf O O Hf O Hf O O O Hf O Hf O Sr Sr Ge O O O Sr O O Ge Sr O Ge O O O Ge O O O", "tags": "00101010110110110010100000011110010101010110100010100010111100111010101121212222121221211112112121121212221122221211212211212212212211211112121111111111111111111111", "positions_angstrom": [[5.346, 7.885, 5.564], [6.791, 5.822, 5.965], [8.637, 10.13, 10.295], [0.037, 2.566, 6.78], [5.911, 6.394, 11.746], [3.437, 4.273, 8.199], [8.181, 5.348, 12.284], [1.665, 0.792, 5.812], [2.161, 3.804, 15.094], [7.096, 1.83, 10.22], [1.586, 2.216, 6.574], [7.232, 5.029, 9.891], [10.026, 8.015, 11.024], [2.336, 8.826, 7.31], [8.283, 1.0, 9.502], [1.592, 3.262, 9.917], [7.77, 0.373, 6.413], [4.191, 5.452, 5.941], [6.134, 3.699, 11.857], [1.474, 7.513, 7.787], [3.494, -0.056, 10.676], [8.383, 5.905, 6.234], [7.542, 0.557, 8.008], [5.347, 9.317, 7.761], [9.937, 8.491, 6.024], [5.214, 8.133, 8.875], [2.143, 9.734, 5.949], [0.829, 4.774, 18.174], [3.266, 2.59, 15.115], [1.969, 4.394, 13.586], [9.052, 9.221, 11.589], [5.153, 6.782, 7.96], [8.458, 3.424, 8.1], [5.384, 1.286, 12.079], [2.932, 2.97, 9.014], [3.87, 8.106, 9.734], [5.375, 6.476, 6.363], [4.891, 8.707, 12.055], [8.534, 5.994, 7.859], [2.147, 8.33, 11.649], [9.028, 3.075, 6.602], [7.942, 1.894, 12.789], [9.872, 4.619, 9.813], [8.937, 9.77, 6.114], [1.04, 5.968, 11.697], [9.098, 7.178, 5.488], [3.725, 9.862, 5.508], [1.899, 6.135, 7.007], [9.697, 1.912, 9.833], [8.52, 4.809, 8.97], [3.556, 8.893, 11.105], [2.922, 4.879, 6.768], [5.168, 9.394, 6.132], [10.449, 7.977, 7.479], [6.256, 7.966, 11.498], [0.84, 8.941, 5.245], [6.438, 8.212, 9.903], [9.786, 9.889, 12.824], [7.623, 8.522, 12.143], [0.037, 3.227, 10.358], [6.382, 10.398, 5.699], [2.355, 1.893, 7.961], [1.005, 7.384, 10.915], [4.048, 2.406, 10.022], [6.797, 2.185, 11.783], [8.192, 1.866, 5.905], [3.901, 1.385, 11.263], [2.261, 3.598, 5.976], [1.446, 7.194, 9.371], [8.988, 4.465, 5.75], [0.641, 4.84, 12.774], [6.828, 5.092, 11.451], [3.524, 1.43, 23.311], [2.998, 1.699, 12.543], [2.235, 3.183, 23.681], [7.58, 8.325, 19.442], [0.859, 3.182, 22.211], [-0.263, 8.432, 21.915], [7.516, 4.925, 21.72], [7.511, 8.427, 21.72], [5.137, 6.647, 16.01], [3.521, 8.43, 23.312], [6.666, 1.371, 17.708], [4.99, 4.931, 21.913], [4.675, 6.68, 23.732], [0.862, -0.217, 15.926], [2.263, 8.43, 21.728], [2.786, 8.077, 19.685], [8.819, 2.395, 16.119], [10.121, 3.284, 17.446], [1.982, 9.268, 18.115], [7.481, 6.679, 23.673], [6.317, 6.831, 20.071], [3.575, -0.535, 20.06], [0.858, 6.683, 22.213], [9.018, 5.283, 17.256], [2.23, -0.32, 23.683], [0.061, -0.413, 18.091], [3.809, 1.378, 18.386], [3.527, 4.93, 23.309], [2.769, 6.688, 17.977], [6.11, 3.182, 22.206], [3.978, -0.307, 14.81], [9.922, 6.683, 23.736], [4.677, 3.181, 23.734], [2.233, 6.683, 23.684], [8.158, -0.201, 15.583], [1.139, 6.803, 19.985], [8.77, 8.43, 23.304], [2.267, 4.934, 21.728], [-0.261, 1.433, 21.915], [4.986, 8.432, 21.916], [3.826, 6.432, 20.158], [8.771, 1.431, 23.305], [2.118, 1.338, 19.61], [2.66, 9.558, 16.247], [4.673, -0.318, 23.736], [4.372, 1.386, 14.05], [7.48, -0.317, 23.669], [9.92, -0.319, 23.733], [7.171, 5.975, 16.626], [6.206, -0.272, 19.842], [7.482, 3.184, 23.682], [-0.315, 8.201, 17.328], [6.103, -0.318, 22.204], [7.513, 1.439, 21.721], [2.284, 4.99, 19.588], [-0.258, 4.933, 21.92], [9.924, 3.18, 23.735], [6.25, 3.107, 20.095], [0.856, -0.318, 22.211], [8.771, 4.929, 23.307], [0.762, 3.251, 15.648], [0.773, 1.559, 18.039], [6.105, 6.682, 22.203], [2.506, 7.756, 15.483], [10.218, 6.537, 18.337], [2.978, 4.876, 16.0], [8.711, -0.299, 19.027], [2.265, 1.428, 21.729], [5.491, 5.017, 19.675], [4.987, 1.432, 21.915], [7.603, 1.559, 19.538], [9.024, 7.091, 19.717], [9.953, 1.535, 13.988], [-0.494, 8.514, 14.882], [7.477, 1.296, 16.116], [10.131, 5.439, 13.925], [1.444, 3.152, 20.138], [8.989, 2.736, 18.996], [4.843, 3.084, 17.002], [6.231, 4.824, 17.874], [3.87, 4.069, 18.97], [8.347, 5.556, 14.008], [6.16, 8.872, 15.488], [4.573, 9.378, 17.407], [3.438, 6.533, 16.376], [6.028, 1.685, 15.137], [8.009, 7.094, 14.829], [7.239, 7.795, 17.545], [4.742, -0.069, 18.815], [0.067, 3.479, 12.006], [0.843, -0.183, 20.047], [7.321, 4.621, 15.029]]}, "run_times": ["melt and quench of 2 cells with the learned potential PET-MAD, 64 runs (164 atoms): 3,518 to 6,139 s each on 4 vCPUs (AMD EPYC).", "r²SCAN relaxation, 128 runs (164 atoms): 112 to 991 s each on 16 vCPUs (AMD EPYC, Intel Xeon).", "HSE06 single point, 4 runs (164 atoms): 433 to 729 s each on 16 vCPUs (AMD EPYC, Intel Xeon)."]}